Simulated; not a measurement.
{"formula": "CuHfTiS4", "space_group": "Imma", "property": "Bader charges", "method": {"name": "r²SCAN, with Bader's analysis of the density", "program": "our DFT code", "known_error": "In our tests on over 100 crystals, our DFT code's and VASP's mean charges of an element differed by 0.01 e in the median, and by about 0.3 e at most, in perchlorates, where our DFT code's match a calculation with all the electrons."}, "notes": ["A Bader charge is not an oxidation state: in a salt it's usually smaller, and in an alloy it also counts how the atoms share the space.", "Our own script averages the atoms' charges, and gives any maximum of the density on a bond between two like atoms of a non-metal or metalloid to those atoms.", "Electrons between the atoms, as in an electride, count as an atom's unless the density has a maximum there.", "The values leave out spin–orbit coupling.", "The remaining notes are on the crystal's structure and ground state.", "Without a U, r²SCAN can turn an insulating sulfide or selenide with moments into a metal, as r²SCAN did GaV₄S₈ in our tests, though most such metals had no gap in HSE06 either.", "r²SCAN can give a metal moments that are too large, or that the real one lacks, and can choose the wrong order."], "caution": "The crystal's structure or ground state is in some doubt; see the notes after the results.", "values": {"mean_charges_e": {"Cu": 0.61, "Hf": 2.19, "Ti": 1.74, "S": -1.14}, "mean_basin_volumes_Å3": {"Cu": 13.7, "Hf": 12.2, "Ti": 9.6, "S": 24.2}}, "structure": {"cell": {"a": 7.123, "b": 7.288, "c": 10.187}, "sites": [["Cu", "4e", 0, 0.25, 0.6318], ["Hf", "4a", 0, 0, 0], ["Ti", "4c", 0.25, 0.25, 0.25], ["S", "8h", 0, 0.0125, 0.2489], ["S", "8i", 0.2479, 0.25, 0.0055]], "relaxed_in": "r²SCAN", "starting_structure": "a calculated one from the Alexandria database"}, "ground_state": {"method": "r²SCAN", "program": "our DFT code", "energy_above_hull_meV_per_atom": 7, "magnetic_order": "ferrimagnetic", "kind_of_order_is_decided_in_this_method": false}, "notes_on_the_results": {"notes": ["The remaining notes are on the crystal's structure and ground state.", "The magnetic order is undecided, since the lowest states are too close to rank with confidence.", "In its magnetic order, a distortion shifts atoms by up to 0.04 Å, which is averaged out in the structure that is given."]}, "run_times": {"this_property": ["Our DFT code, r²SCAN single point with Bader charges (28 atoms, 192 k-points, spin-polarised): 2.2 min on 16 vCPUs (AMD EPYC)."]}}